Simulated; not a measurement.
{"formula": "TiTe2", "space_group": "P-3m1", "property": "core-level binding energy in X-ray photoemission", "of": {"line": "Te 3d5/2"}, "method": {"name": "HSE06 without the valence electrons' spin–orbit coupling, with a core electron lifted to the Fermi level on one atom in a supercell of 36 atoms, and the valence electrons relaxed (ΔSCF)", "program": "dft", "known_error": "In our tests without moments, this calculation in HSE06 put 15 measured lines of elements past Ti too low by 0.4 to 2.8 eV, so only differences between one element's crystals should be set against measurements."}, "notes": ["The energies are the calculation's own, with no measured line to set their scale. In the supercell, the DFT code's search for a lower state of the electrons was off. Satellites, vibrations and surfaces are left out."], "caution": "The crystal's structure or ground state is in some doubt; see the notes after the results.", "structure": {"cell": {"a": 3.78, "c": 6.622}, "sites": [["Ti", "1a", 0, 0, 0], ["Te", "2d", "1/3", "2/3", 0.2565]], "relaxed_in": "r²SCAN+rVV10", "starting_structure": "a measured one from the Crystallography Open Database"}, "values": {"binding_energy_from_the_fermi_level_eV": 569.34, "counted_from": "the Fermi level"}, "ground_state": {"method": "r²SCAN+rVV10", "program": "dft", "energy_above_hull_meV_per_atom": 0, "magnetic_order": "none"}, "notes_on_the_results": {"notes": ["The same calculation in plain r²SCAN gives 571.90 eV. Part of that difference is the core's own, and alike in all of the element's crystals.", "The remaining notes are on the crystal's structure and ground state.", "Only estimates put some other structures of this formula higher, so one may still be lower. They rest on stored DFT results in the DFT code's r²SCAN, shifted by a fit to the scale of the DFT code's r²SCAN+rVV10. Only the shift depends on structures that a learned potential relaxed."]}, "run_times": {"this_property": ["HSE06 single point (3 atoms, 324 k-points): 22 s on 16 vCPUs (AMD EPYC).", "HSE06 ΔSCF core-level binding energy from a ground state and a spin-polarised core-hole run (36 atoms, 3×3×3 k-mesh): 3.2 h on 32 vCPUs (Intel Xeon).", "r²SCAN+rVV10 single point (3 atoms, 324 k-points): 12 s on 4 vCPUs (AMD EPYC).", "r²SCAN single point (3 atoms, 324 k-points): 12 s on 4 vCPUs (AMD EPYC).", "r²SCAN ΔSCF core-level binding energy from a ground state and a spin-polarised core-hole run (36 atoms, 3×3×3 k-mesh): 5.4 min on 16 vCPUs (AMD EPYC).", "Together these used 104 vCPU-hours."]}}